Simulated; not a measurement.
{"formula": "TlSbP2S6", "space_group": "P2_1", "property": "point defect", "of": {"defect": "O on S's site", "site": ["S", "2a", 0.3309, 0.4247, 0.0003]}, "method": {"name": "DD-RSH-CAM supercell at one k-point, with the atoms held where r²SCAN+rVV10 left them after a search in PBEsol, and corrected for its size", "program": "VASP 6.6.1, with our DFT code for the band gap and the permittivities, and pydefect 0.10.1 for the correction"}, "notes": ["VASP then ran DD-RSH-CAM on six of the defect's structures and on the perfect cell, with the atoms held. Those are the states that were stable in r²SCAN or might become so, and the hybrid hasn't tested any other charge. The valence-band top is the perfect cell's highest level, moved by r²SCAN's step from its k-point to the true top, and the gap of 2.9 eV is DD-RSH-CAM's by our DFT code. These values leave out spin–orbit coupling, which narrows the ground state's gap by 0.06 eV. DD-RSH-CAM's share of exact exchange falls from 100% at short range to 15% at long range, which is the inverse of the crystal's electronic permittivity, and is half way between at 0.4 Å.", "An electron that might trap itself beside it wasn't sought.", "The remaining notes are on the crystal's structure and ground state.", "The gap in r²SCAN+rVV10 is typically 20 to 30% too narrow, by our tests."], "caution": "Some of these results are doubtful; see the notes after them.", "values": {"stable_charges": null, "transition_levels": null}, "structure": {"cell": {"a": 6.592, "b": 7.667, "c": 9.597, "beta": 91.13}, "sites": [["Tl", "2a", 0.1898, 0, 0.006], ["Sb", "2a", 0.3159, 0.7119, 0.4834], ["P", "2a", 0.1939, 0.2917, 0.3259], ["P", "2a", 0.3002, 0.5106, 0.1916], ["S", "2a", 0.0707, 0.7062, 0.7529], ["S", "2a", 0.0897, 0.6964, 0.2291], ["S", "2a", 0.1683, 0.4069, 0.5206], ["S", "2a", 0.3309, 0.4247, 0.0003], ["S", "2a", 0.4123, 0.1014, 0.3245], ["S", "2a", 0.441, 0.0863, 0.6991]], "relaxed_in": "r²SCAN+rVV10", "starting_structure": "a calculated one from the Materials Project"}, "ground_state": {"method": "r²SCAN+rVV10", "program": "our DFT code", "energy_above_hull_meV_per_atom": 0, "magnetic_order": "none"}, "notes_on_the_results": {"notes": ["Charges from +2 to −4 were calculated, in a supercell of 60 atoms whose images lie 10.1 Å apart. There, at one mean-value k-point, away from Γ, VASP relaxed 29 defect structures with PBEsol, and then, with r²SCAN+rVV10, the best at each charge that the defect held. A relaxation stops, often at its first step in the second functional, once it is predicted to gain under 4 meV more in the first or 8 meV in the second, and that gain is counted. One that runs out of steps may have up to 50 meV left. The size correction (after Kumagai and Oba) uses a static permittivity of 13 to 24 by axis. Of three sites it is on the one that is lowest at a charge of 0, by 0.06 and 0.08 eV in PBEsol. Its other charges were started only there, and on another site its levels may differ. Of the six sites that S has, only three were calculated.", "Its levels in DD-RSH-CAM aren't settled, since at a charge of +1 a carrier has a wide orbital, which in so small a cell gains up to 0.2 eV too much by exchange with itself.", "Counting from the valence-band top, the study from r²SCAN+rVV10's energies, in HSE06's gap of 2.6 eV, has (+1/0) at 0.13 eV; (0/−2) at 2.14 eV; (−2/−3) at 2.22 eV. That puts (+1/0) 2.51 eV, (0/−2) 0.49 eV and (−2/−3) 0.41 eV below HSE06's conduction-band bottom. That study's energy at a charge of +1 isn't plain r²SCAN's, whose self-interaction tends to spread a carrier. The trapped hole's energy is taken from its orbital, as calculated in the same structure without that carrier. Not all of that study's levels are settled.", "These further numbers aren't settled. By DD-RSH-CAM's own states, at +1, 0, −1, −2, −3 and −4, (+1/0) lies 0.20 eV above the valence-band top, (0/−3) lies 0.47 eV below the conduction-band bottom and (−3/−4) lies 0.04 eV below the conduction-band bottom. The energy of so spread a hole depends on the cell. At its one k-point, the perfect crystal's highest filled level lies 0.13 eV below the valence-band top, and the hole gains up to 0.24 eV by exchange with itself."], "on_the_method": {"known_error": "This sort of defect wasn't checked systematically, but donors' levels deeper than 0.1 eV were 0.4 eV from measured ones on average, and anion vacancies' 0.2 eV."}}, "run_times": {"this_property": ["Our DFT code, r²SCAN DFPT permittivity and Born charges with their ground state (20 atoms, 36 k-points, further k-points of its own for the field's response): 11 min on 4 vCPUs (AMD EPYC 7R43).", "Our DFT code, RPA@r²SCAN dielectric matrix at one q-point with its ground state (20 atoms, 2 k-points, 2,023 empty bands, 150 eV screening cutoff): 2.7 min on 16 vCPUs (Intel Xeon).", "Our DFT code, DD-RSH-CAM single point (20 atoms, 24 k-points): 2.6 min on 32 vCPUs (Intel Xeon).", "Our DFT code, DD-RSH-CAM's screened stand-in single point with band energies (20 atoms, 24 k-points, bands at 3 k-points): 2.4 min on 32 vCPUs (Intel Xeon).", "Our DFT code, r²SCAN single point (20 atoms, 24 k-points): 18 s on 4 vCPUs (AMD EPYC).", "Our DFT code, r²SCAN single point (20 atoms, 80 k-points): 13 s on 16 vCPUs (AMD EPYC).", "Our DFT code, r²SCAN single point with band energies, 3 runs (20 atoms, 24 k-points): from 12 s (bands at 20 k-points) to 23 s (bands at 74 k-points) on 16 vCPUs (AMD EPYC), summing to 51 s.", "Our DFT code, HSE06 single point with band energies (20 atoms, 24 k-points, bands at 3 k-points): 1.8 min on 32 vCPUs (Intel Xeon).", "Our DFT code, r²SCAN single point with band energies (20 atoms, 36 k-points, bands at 4 k-points): 36 s on 4 vCPUs (Intel Xeon).", "Our DFT code, r²SCAN DFPT Γ-point phonons, permittivity and Born charges with their ground state (20 atoms, 36 k-points, further k-points of its own for the field's response): 67 s on 16 vCPUs (AMD EPYC).", "pydefect, finite-size charge corrections, 49 runs: 1 to 5 s each on 4 vCPUs (AMD EPYC), summing to 2.2 min.", "Its runs, timed or not, include those on the perfect crystal, and the semilocal search for the defect's structures."]}}